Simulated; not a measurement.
{"material": "amorphous B₂Si₂O₇ on GaN", "family": "amorphous insulators on GaN and silicon carbide", "design": {"channel": "GaN", "host": "B", "guest": "Si", "share": 0.5, "nitrogen": 0}, "what": "one cell of amorphous B₂Si₂O₇", "formula": "B22O77Si22", "method": "Quenched from the melt with the learned potential PET-MAD, which also gave the vibrations, and relaxed with its cell in r²SCAN (our DFT code). The gap with vibrations is from one snapshot, so its difference from the gap at rest is noisy. A gap is at Γ. It passes over one filled level for every 20 anions, and up to as many empty ones that are spread over fewer than ten atoms. The optical permittivity is from r²SCAN in VASP.", "check_against_measurements": {"summary": "Barriers for holes were compared with 18 photoemission values from three groups, mostly of simple oxides on GaN. A change of insulator within one group's values was 0.63 eV off, against 1.03 eV for predicting no change, but among the metal oxides alone it was hardly better than predicting no change. Barriers for electrons failed the same check (1.6 eV off, no better than no change), and oxynitrides, the interface's own dipole and the other properties are unchecked.", "properties": {"barrier for holes": {"bar": "missed, with an error in a change of 0.63 eV, where 0.5 was allowed and predicting no change gives 1.03", "least_change_taken_as_resolved": "0.65 eV"}}, "failed": {"barrier for electrons": "an error in a change of 1.63 eV, against a bar of 0.50 and 1.60 for predicting no change"}}, "known_limit": "Against 12 measured cases on GaN and SiC, ten of this method's conduction edges were within about 0.8 eV, as often high as low. MgO's was about 3 eV too low, and that of an oxide of Al and Ti 1.5 eV too high. So a change in the barrier for electrons between insulators was no better than predicting none.", "caveats": ["By our own rule, a cell is partly crystallised if its cations' strongest Bragg peak is over half a perfect crystal's. Glassy ones have 0.15 to 0.4 of it, and some lie between.", "The hybrid's gaps of these glasses can miss those of real films by about 2 eV either way. Silica's is 9.9 eV against a measured 8.9 (Afanas'ev and Stesmans, 2000), and MgO's barriers on GaN are 2.3 eV for holes and 0.1 for electrons, against a measured 1.2 and 2.8 (Supardan and colleagues, 2019)."], "quench_ps": 13.8, "partly_crystallised": false, "density_g_cm3": 1.902, "optical_permittivity_zz": 2.043, "gap_ev": {"r2scan": 6.547, "hse06": 7.624, "dielectric_dependent_pbe0": 10.857, "dielectric_dependent_pbe0_with_vibrations": 10.357}, "cations": {"B": {"anions_around": 3.0, "median_bond_angstrom": 1.365}, "Si": {"anions_around": 4.0, "median_bond_angstrom": 1.62}}, "largest_force_left_ev_angstrom": 0.044, "structure_from_learned_potential": {"lattice_angstrom": [[12.153, 0.0, 0.0], [0.0, 12.153, 0.0], [0.0, 0.0, 12.153]], "sites_fractional": [["B", 0.3988, 0.5442, 0.4366], ["Si", 0.4704, 0.342, 0.7849], ["O", 0.6157, 0.1718, 0.0037], ["B", 0.929, 0.9485, 0.9462], ["O", 0.5374, 0.396, 0.6838], ["O", 0.421, 0.8173, 0.0353], ["O", 0.6988, 0.7171, 0.4715], ["Si", 0.0366, 0.5605, 0.2107], ["Si", 0.1584, 0.6506, 0.0469], ["O", 0.0317, 0.9386, 0.902], ["Si", 0.5882, 0.9847, 0.2544], ["O", 0.1187, 0.8686, 0.5015], ["B", 0.1047, 0.498, 0.7258], ["O", 0.1852, 0.4487, 0.663], ["O", 0.6545, 0.8934, 0.3297], ["O", 0.6298, 0.6784, 0.2741], ["B", 0.279, 0.3861, 0.6737], ["O", 0.3749, 0.6234, 0.9549], ["O", 0.6035, 0.4738, 0.2028], ["Si", 0.746, 0.5984, 0.5175], ["O", 0.9133, 0.0038, 0.043], ["O", 0.2472, 0.9411, 0.9426], ["O", 0.3404, 0.98, 0.6846], ["O", 0.2559, 0.6417, 0.7984], ["O", 0.5448, 0.8967, 0.6455], ["Si", 0.3833, 0.6943, 0.0663], ["O", 0.8582, 0.0784, 0.5379], ["O", 0.2864, 0.7457, 0.3654], ["B", 0.2336, 0.014, 0.6688], ["O", 0.2098, 0.2409, 0.1759], ["O", 0.9651, 0.3816, 0.3653], ["B", 0.7849, 0.1781, 0.7592], ["B", 0.1462, 0.1692, 0.1156], ["O", 0.3207, 0.3094, 0.3647], ["O", 0.1741, 0.8192, 0.7793], ["B", 0.1253, 0.4369, 0.0586], ["O", 0.6393, 0.2862, 0.1801], ["O", 0.8293, 0.5402, 0.4335], ["Si", 0.4134, 0.8711, 0.6675], ["Si", 0.6864, 0.1782, 0.1192], ["O", 0.7575, 0.086, 0.702], ["O", 0.3574, 0.9427, 0.4223], ["O", 0.1123, 0.2529, 0.3687], ["B", 0.3556, 0.6187, 0.8457], ["O", 0.8404, 0.9071, 0.891], ["B", 0.6682, 0.3849, 0.2242], ["O", 0.505, 0.346, 0.479], ["Si", 0.3863, 0.0658, 0.3874], ["O", 0.818, 0.6162, 0.628], ["O", 0.1377, 0.6764, 0.5032], ["O", 0.0938, 0.4698, 0.8344], ["O", 0.3607, 0.9984, 0.0899], ["O", 0.4462, 0.598, 0.7796], ["Si", 0.2279, 0.2308, 0.3078], ["O", 0.9295, 0.198, 0.4105], ["B", 0.0914, 0.3669, 0.8779], ["O", 0.4376, 0.5354, 0.5423], ["O", 0.0738, 0.4419, 0.1581], ["O", 0.4967, 0.2069, 0.8], ["B", 0.9662, 0.2241, 0.8289], ["B", 0.1097, 0.98, 0.5109], ["B", 0.0767, 0.7677, 0.5249], ["Si", 0.5369, 0.4474, 0.5625], ["O", 0.2591, 0.7042, 0.1158], ["Si", 0.5971, 0.2372, 0.889], ["B", 0.9427, 0.103, 0.4686], ["O", 0.4964, 0.7762, 0.41], ["O", 0.4038, 0.1524, 0.4879], ["O", 0.91, 0.5476, 0.2436], ["O", 0.8179, 0.1914, 0.1004], ["O", 0.3597, 0.795, 0.5713], ["O", 0.1657, 0.0288, 0.758], ["O", 0.9436, 0.1776, 0.9277], ["O", 0.1066, 0.3504, 0.9882], ["O", 0.1897, 0.0356, 0.5679], ["O", 0.5454, 0.3647, 0.8979], ["O", 0.288, 0.5412, 0.4223], ["O", 0.032, 0.037, 0.4549], ["O", 0.6703, 0.0676, 0.1914], ["O", 0.8919, 0.2163, 0.7457], ["Si", 0.3733, 0.8137, 0.4401], ["O", 0.9115, 0.7458, 0.7677], ["Si", 0.844, 0.8609, 0.7653], ["Si", 0.929, 0.1364, 0.0527], ["Si", 0.6234, 0.7691, 0.3721], ["O", 0.7157, 0.2328, 0.8274], ["O", 0.0336, 0.1706, 0.1282], ["Si", 0.9365, 0.6653, 0.6631], ["Si", 0.8629, 0.4614, 0.3338], ["O", 0.1925, 0.0938, 0.0459], ["O", 0.0308, 0.5735, 0.6849], ["O", 0.9757, 0.7525, 0.5694], ["O", 0.4697, 0.5504, 0.3504], ["O", 0.3405, 0.3783, 0.7712], ["O", 0.2775, 0.1067, 0.3215], ["O", 0.1187, 0.6017, 0.3061], ["O", 0.5207, 0.9141, 0.1643], ["O", 0.1894, 0.5223, 0.0248], ["B", 0.4331, 0.9115, 0.0954], ["B", 0.8406, 0.0375, 0.6395], ["O", 0.7614, 0.3911, 0.2866], ["O", 0.0606, 0.2819, 0.8107], ["Si", 0.3858, 0.2844, 0.4804], ["O", 0.4213, 0.7898, 0.7743], ["B", 0.4864, 0.6978, 0.7509], ["O", 0.4627, 0.6304, 0.149], ["B", 0.0032, 0.2765, 0.3785], ["B", 0.1884, 0.7236, 0.8366], ["Si", 0.152, 0.9331, 0.8496], ["B", 0.2675, 0.012, 0.0273], ["O", 0.651, 0.5078, 0.5375], ["O", 0.0453, 0.6542, 0.1158], ["O", 0.7215, 0.8492, 0.7165], ["O", 0.1359, 0.7171, 0.9349], ["O", 0.5025, 0.0608, 0.3224], ["B", 0.6193, 0.8211, 0.6863], ["O", 0.5866, 0.7127, 0.7037], ["O", 0.314, 0.3261, 0.5848], ["Si", 0.2067, 0.6416, 0.396], ["Si", 0.5414, 0.5829, 0.2437], ["O", 0.9002, 0.9516, 0.6822]]}, "structure_after_r2scan": {"lattice_angstrom": [[11.514, 0.179, -0.719], [0.179, 11.893, 0.104], [-0.719, 0.104, 13.358]], "sites_fractional": [["B", 0.4087, 0.5384, 0.4535], ["Si", 0.5123, 0.3305, 0.7716], ["O", 0.5876, 0.1537, 0.0043], ["B", 0.9599, 0.9869, 0.9087], ["O", 0.5858, 0.3803, 0.6852], ["O", 0.3379, 0.8113, 0.0918], ["O", 0.7171, 0.7002, 0.4596], ["Si", 0.0191, 0.5742, 0.1915], ["Si", 0.0878, 0.6754, 0.0282], ["O", 0.0576, 0.0274, 0.8729], ["Si", 0.5905, 0.9656, 0.2526], ["O", 0.1162, 0.876, 0.4696], ["B", 0.1513, 0.4826, 0.7238], ["O", 0.2045, 0.4307, 0.6494], ["O", 0.6748, 0.8699, 0.3173], ["O", 0.6246, 0.6503, 0.2806], ["B", 0.3086, 0.3715, 0.6605], ["O", 0.4145, 0.6261, 0.0103], ["O", 0.5612, 0.4444, 0.223], ["Si", 0.7748, 0.5795, 0.5038], ["O", 0.9287, 0.0276, 0.9972], ["O", 0.2807, 0.0446, 0.9401], ["O", 0.321, 0.9477, 0.6416], ["O", 0.2595, 0.6816, 0.8862], ["O", 0.5356, 0.8599, 0.6486], ["Si", 0.3468, 0.6742, 0.1011], ["O", 0.8421, 0.1136, 0.5553], ["O", 0.2758, 0.7485, 0.3399], ["B", 0.2253, 0.0131, 0.6532], ["O", 0.1911, 0.2771, 0.2022], ["O", 0.9795, 0.3724, 0.3406], ["B", 0.7791, 0.1388, 0.7789], ["B", 0.142, 0.2062, 0.1298], ["O", 0.3205, 0.3146, 0.3867], ["O", 0.2115, 0.8685, 0.8362], ["B", 0.0643, 0.4703, 0.0218], ["O", 0.624, 0.2684, 0.1701], ["O", 0.8276, 0.5104, 0.4166], ["Si", 0.3964, 0.8342, 0.634], ["Si", 0.6687, 0.1592, 0.1136], ["O", 0.7441, 0.0765, 0.6976], ["O", 0.357, 0.942, 0.4092], ["O", 0.1144, 0.2196, 0.377], ["B", 0.3702, 0.6369, 0.9119], ["O", 0.888, 0.9153, 0.8546], ["B", 0.65, 0.3668, 0.2177], ["O", 0.5315, 0.3291, 0.4968], ["Si", 0.4042, 0.0611, 0.3796], ["O", 0.8749, 0.6079, 0.5925], ["O", 0.1044, 0.6801, 0.4423], ["O", 0.173, 0.4473, 0.8231], ["O", 0.3448, 0.0099, 0.1123], ["O", 0.4434, 0.6056, 0.8433], ["Si", 0.2281, 0.2381, 0.3177], ["O", 0.9284, 0.2218, 0.4401], ["B", 0.1063, 0.3811, 0.8742], ["O", 0.4548, 0.5188, 0.5524], ["O", 0.0424, 0.4672, 0.12], ["O", 0.5057, 0.1919, 0.7913], ["B", 0.9453, 0.2493, 0.8521], ["B", 0.079, 0.9784, 0.5016], ["B", 0.0877, 0.7715, 0.4992], ["Si", 0.5695, 0.4324, 0.5716], ["O", 0.214, 0.6366, 0.0869], ["Si", 0.6024, 0.2008, 0.8925], ["B", 0.9193, 0.1192, 0.4851], ["O", 0.5037, 0.7746, 0.3926], ["O", 0.4272, 0.1376, 0.4788], ["O", 0.9023, 0.5549, 0.2435], ["O", 0.8029, 0.1696, 0.0937], ["O", 0.3604, 0.7711, 0.5295], ["O", 0.2127, 0.0605, 0.7442], ["O", 0.9242, 0.2444, 0.9499], ["O", 0.1115, 0.3805, 0.9781], ["O", 0.1394, 0.0374, 0.5764], ["O", 0.5924, 0.3408, 0.8819], ["O", 0.292, 0.5545, 0.4321], ["O", 0.9776, 0.0254, 0.4561], ["O", 0.657, 0.0466, 0.1816], ["O", 0.8818, 0.193, 0.7774], ["Si", 0.374, 0.809, 0.415], ["O", 0.9405, 0.7432, 0.7435], ["Si", 0.8602, 0.8565, 0.7463], ["Si", 0.9209, 0.1541, 0.0412], ["Si", 0.6334, 0.7509, 0.3622], ["O", 0.7215, 0.1437, 0.8623], ["O", 0.0265, 0.1821, 0.1273], ["Si", 0.9838, 0.6668, 0.6546], ["Si", 0.8648, 0.4551, 0.3161], ["O", 0.2064, 0.1569, 0.062], ["O", 0.0761, 0.5712, 0.7004], ["O", 0.042, 0.7588, 0.5873], ["O", 0.4839, 0.5346, 0.3815], ["O", 0.3813, 0.3828, 0.7482], ["O", 0.297, 0.1189, 0.3072], ["O", 0.1313, 0.5832, 0.2749], ["O", 0.4988, 0.8897, 0.1837], ["O", 0.0408, 0.5678, 0.9641], ["B", 0.3937, 0.9044, 0.1272], ["B", 0.8255, 0.0442, 0.6336], ["O", 0.7614, 0.3845, 0.2584], ["O", 0.0304, 0.3131, 0.8196], ["Si", 0.4044, 0.2718, 0.4885], ["O", 0.3755, 0.7436, 0.7211], ["B", 0.4655, 0.6806, 0.7706], ["O", 0.41, 0.6191, 0.2034], ["B", 0.0079, 0.2696, 0.3851], ["B", 0.1917, 0.7766, 0.8916], ["Si", 0.1896, 0.0026, 0.8489], ["B", 0.2757, 0.07, 0.039], ["O", 0.6837, 0.4979, 0.5502], ["O", 0.0059, 0.6882, 0.1191], ["O", 0.7264, 0.823, 0.7301], ["O", 0.1024, 0.7808, 0.9529], ["O", 0.5227, 0.044, 0.3267], ["B", 0.6146, 0.7939, 0.7103], ["O", 0.5797, 0.6975, 0.7558], ["O", 0.3399, 0.3012, 0.5867], ["Si", 0.2001, 0.6416, 0.3696], ["Si", 0.5205, 0.5604, 0.2705], ["O", 0.885, 0.9436, 0.6548]]}, "run_times": ["r²SCAN and HSE06 on the channel's crystal in our DFT code (4 atoms): 11 s on 16 vCPUs (Intel Xeon).", "melt, quench and vibrations of the glass with PET-MAD, 6 runs (121 atoms): 1,122 to 1,188 s each on 4 vCPUs (Intel Xeon).", "r²SCAN relaxation of the glass in our DFT code, 6 runs (121 atoms): 136 to 361 s each on 16 vCPUs (AMD EPYC, Intel Xeon).", "levels of the glass in our DFT code, once with HSE06 and twice with dielectric-dependent PBE0, 6 runs (121 atoms): 180 to 384 s each on 16 vCPUs (AMD EPYC, Intel Xeon).", "melt and quench of the insulator on the channel with PET-MAD, 10 runs (309 atoms): 1,429 to 2,361 s each on 16 vCPUs (AMD EPYC).", "r²SCAN relaxation of the stack in our DFT code, 10 runs (399 atoms): 293 to 725 s each on 16 vCPUs (AMD EPYC, Intel Xeon)."]}